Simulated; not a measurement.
{"formula": "C11H16BrN", "space_group": "P2_1", "property": "effective masses", "method": {"name": "r²SCAN+rVV10 without spin–orbit coupling or phonons, as the bare bands' conductivity masses, averaged over each edge's carriers at 300 K", "program": "The DFT code and BoltzTraP2 26.3.1"}, "notes": ["A carrier's mass is the harmonic mean over directions.", "The distance to the next band is the least at one k-point, among the states within 0.1 eV of the edge.", "A density-of-states mass gives the effective density of states at 300 K, and can lie under the conductivity mass where a band isn't parabolic.", "Coordinates of k are in the reciprocal axes of the conventional cell.", "The remaining notes are on the crystal's structure and ground state.", "In a crystal of molecules, the gap in r²SCAN+rVV10 was typically 35 to 45% narrower than by G₀W₀ in our tests."], "structure": {"cell": {"a": 5.987, "b": 10.951, "c": 8.397, "beta": 100.79}, "sites": [["C", "2a", 0.0213, 0.0053, 0.2164], ["C", "2a", 0.017, 0.4489, 0.2686], ["C", "2a", 0.1001, 0.9108, 0.3437], ["C", "2a", 0.0973, 0.1794, 0.0578], ["C", "2a", 0.1503, 0.8732, 0.6537], ["C", "2a", 0.1304, 0.6828, 0.0172], ["C", "2a", 0.1127, 0.5, 0.4378], ["C", "2a", 0.1729, 0.0913, 0.1747], ["C", "2a", 0.2068, 0.5089, 0.8602], ["C", "2a", 0.2822, 0.5976, 0.9763], ["C", "2a", 0.3958, 0.8627, 0.7334], ["H", "2a", 0.0707, 0.0187, 0.8122], ["H", "2a", 0.0149, 0.3324, 0.6697], ["H", "2a", 0.0746, 0.7858, 0.6099], ["H", "2a", 0.1447, 0.5975, 0.4519], ["H", "2a", 0.1336, 0.3984, 0.2089], ["H", "2a", 0.1913, 0.75, 0.1098], ["H", "2a", 0.2175, 0.0341, 0.5325], ["H", "2a", 0.2162, 0.2445, 0.0231], ["H", "2a", 0.2728, 0.879, 0.3419], ["H", "2a", 0.2531, 0.4462, 0.504], ["H", "2a", 0.3501, 0.0892, 0.2345], ["H", "2a", 0.3234, 0.4408, 0.8288], ["H", "2a", 0.4062, 0.812, 0.8464], ["H", "2a", 0.4696, 0.9531, 0.7611], ["H", "2a", 0.4585, 0.6005, 0.0373], ["H", "2a", 0.4934, 0.8134, 0.6561], ["N", "2a", 0.1043, 0.9603, 0.5088], ["Br", "2a", 0.3887, 0.2052, 0.623]], "relaxed_in": "r²SCAN+rVV10", "starting_structure": "a measured one from the Crystallography Open Database"}, "values": {"electron_mass_mₑ": 7.1, "electron_masses_by_direction_mₑ": {"at 13° from c": 6.1, "along b": 6.2, "at 13° from the normal to the bc plane": 10}, "electron_density_of_states_mass_mₑ": 5.9, "effective_density_of_conduction_states_at_300_K_per_cm3": 3.6e+20, "conduction_bottom_at": "zone-boundary point k = (0.5, 0, 0)", "distance_to_the_next_conduction_band_eV": 0.0, "hole_mass_mₑ": 17, "hole_masses_by_direction_mₑ": {"along b": 10, "at 2° from the normal to the bc plane": 16, "at 2° from c": 44}, "hole_density_of_states_mass_mₑ": 11, "effective_density_of_valence_states_at_300_K_per_cm3": 9.1e+20, "valence_top_at": "zone-boundary point k = (0.5, 0, −0.5)", "distance_to_the_next_valence_band_eV": 0.0}, "ground_state": {"method": "r²SCAN+rVV10", "program": "dft", "energy_above_hull_meV_per_atom": 148, "magnetic_order": "none"}, "notes_on_the_results": {"notes": ["The remaining notes are on the crystal's structure and ground state.", "Its volume ends 7% smaller and its cell's c ends 7% shorter than in the measured structure from which it began. The calculation leaves out thermal and zero-point expansion."], "on_the_method": {"known_error": "We have no test on crystals of molecules or on bands as narrow as its electrons' and holes', whose masses depend strongly on the functional, and whose real carriers often hop as small polarons."}}, "run_times": {"this_property": ["r²SCAN+rVV10 single point with band energies, 5 runs (58 atoms, 20 k-points): from 17 s (bands at 38 k-points) to 88 s (bands at 320 k-points) on 16 vCPUs (AMD EPYC), summing to 4.6 min.", "BoltzTraP2, band interpolation and Boltzmann transport (58 atoms, 10 bands, 313 irreducible k-points): 3 s on 4 vCPUs (AMD EPYC).", "Together these used 74 vCPU-minutes."]}}